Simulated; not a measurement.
{"formula": "Te2O3F2", "space_group": "P-1", "property": "point defect", "of": {"defect": "O vacancy", "site": ["O", "2i", 0.3874, 0.1504, 0.0699]}, "method": {"name": "HSE06 supercell at one k-point, with the atoms held where r²SCAN+rVV10 left them after a search in PBEsol, and corrected for its size", "program": "VASP 6.6.1, with our DFT code for the band gap and the permittivities, and pydefect 0.10.1 for the correction", "known_error": "Seven anion vacancies' levels were 0.5 eV from measured ones on average."}, "notes": ["Charges from +2 to −4 were calculated, in a supercell of 70 atoms whose images lie 9.9 Å apart. There, at one mean-value k-point, away from Γ, VASP relaxed 22 defect structures with PBEsol, and then, with r²SCAN+rVV10, the best at each charge that the defect held. A relaxation stops, often at its first step in the second functional, once it is predicted to gain under 4 meV more in the first or 8 meV in the second, and that gain is counted. One that runs out of steps may have up to 50 meV left. The size correction (after Kumagai and Oba) uses a static permittivity of 8 to 21 by axis. Of three sites it is on the one that is lowest at a charge of +2, by 0.07 and 0.15 eV in PBEsol. Its other charges were started only there, and on another site its levels may differ.", "A charge more negative than −2 would be unusual for this defect, and isn't counted.", "The remaining notes are on the crystal's structure and ground state.", "The gap in r²SCAN+rVV10 is typically 20 to 30% too narrow, by our tests."], "caution": "Some of these results are doubtful; see the notes after them.", "values": {"host_band_gap_eV": 4.66, "stable_charges": [2, 0, -2], "further_charges_may_be_stable": true, "transition_levels": [{"charges": "+2/0", "above_valence_band_eV": 2.32, "below_conduction_band_eV": 2.34}, {"charges": "0/-2", "above_valence_band_eV": 3.39, "below_conduction_band_eV": 1.27}]}, "structure": {"cell": {"a": 5.073, "b": 6.225, "c": 6.821, "alpha": 98.32, "beta": 110.6, "gamma": 92.58}, "sites": [["Te", "2i", 0.1189, 0.4026, 0.2151], ["Te", "2i", 0.364, 0.0279, 0.7552], ["O", "2i", 0.0104, 0.8726, 0.7044], ["O", "2i", 0.14, 0.6838, 0.0665], ["O", "2i", 0.3874, 0.1504, 0.0699], ["F", "2i", 0.1762, 0.4606, 0.708], ["F", "2i", 0.3897, 0.8019, 0.5224]], "relaxed_in": "r²SCAN+rVV10", "starting_structure": "a calculated one from the Materials Project"}, "ground_state": {"method": "r²SCAN+rVV10", "program": "our DFT code", "energy_above_hull_meV_per_atom": 0, "magnetic_order": "none"}, "notes_on_the_results": {"notes": ["VASP then ran HSE06 on seven of the defect's structures and on the perfect cell, with the atoms held. Those are the states that were stable in r²SCAN or might become so, and the hybrid hasn't tested any other charge. The valence-band top is the perfect cell's highest level, moved by r²SCAN's step from its k-point to the true top, and the gap of 4.7 eV is HSE06's by our DFT code. These values leave out spin–orbit coupling, which narrows the ground state's gap by 0.06 eV.", "The study in r²SCAN has these doubts. At a charge of −4, but for the move of the conduction-band bottom to HSE06's, electrons are bound hardly more deeply than in the perfect crystal, if at all, and may lie on the host. So that charge isn't counted. With the Fermi level at the valence-band top, F on O's site and a distant vacancy of F together cost 0.6 eV less, so there this vacancy may turn into such a pair. Whether a charge more negative than −2 is stable isn't known, since that turns on an energy that this method can't give. The hybrid ran only on its structures, so a level beside a charge of −4 isn't settled here either.", "As the Fermi level rises through the gap, the defect's charge seems to go from +2 to 0, then −2, then −4. (+2/0) lies 2.32 eV above the valence-band top and 2.34 eV below the conduction-band bottom. It takes more than one electron at once (negative U), and there the charge +1 lies 0.62 eV higher. (0/−2) lies 3.39 eV above the valence-band top and 1.27 eV below the conduction-band bottom. It takes more than one electron at once (negative U), and there the charge −1 lies 0.55 eV higher. (−2/−4) isn't settled, and came out 4.29 eV above the valence-band top and 0.37 eV below the conduction-band bottom. It takes more than one electron at once (negative U), and there the charge −3 lies 0.25 eV higher.", "Counting from the valence-band top, the study from r²SCAN+rVV10's energies, in the same gap, has (+2/0) at 2.22 eV; (0/−2) at 3.34 eV; (−2/−4) at 4.15 eV. Not all of that study's levels are settled.", "At a charge of +2, one F atom nearby moves 2.6 Å, into the empty site, and then has 3 Te at 2.16 to 2.56 Å and 1 O at 2.50 Å. At a charge of 0, its 2 nearest Te (at first 1.92 to 2.13 Å away) move about 0.1 Å inwards. At a charge of −2, its 2 nearest Te (at first 1.92 to 2.13 Å away) move by up to 0.1 Å outwards and 0.7 Å inwards. At a charge of −4, its 2 nearest Te (at first 1.92 to 2.13 Å away) move by up to 0.1 Å outwards and 0.6 Å inwards.", "At a charge of −4 the defect has more electrons than its kind usually holds. The extra electrons may be trapped on the host's atoms beside it, and no run shows whether they would be lower if trapped far away.", "At a charge of +2 it has in effect become F on O's site beside a vacancy of F. No barrier to that change was calculated, so a plain vacancy may persist, with other levels. Only the nearest neighbours are listed, so longer bonds may be left out.", "HSE06 often makes so wide a gap too narrow, by a few tenths of an eV or, in the widest, by over 2 eV, so levels may lie further from one edge or both than is given, and one just inside the true gap may be missed."]}, "run_times": {"this_property": ["Our DFT code, r²SCAN single point (14 atoms, 48 k-points): 10 s on 4 vCPUs (AMD EPYC).", "Our DFT code, r²SCAN single point (14 atoms, 210 k-points): 9 s on 16 vCPUs (AMD EPYC).", "Our DFT code, r²SCAN single point with band energies, 2 runs (14 atoms): 8 s (112 k-points, bands at 4 k-points) and 11 s (48 k-points, bands at 179 k-points) on 16 vCPUs (AMD EPYC).", "Our DFT code, r²SCAN single point with band energies, 2 runs (14 atoms, 48 k-points): 11 s (bands at 15 k-points) and 12 s (bands at 38 k-points) on 4 vCPUs (AMD EPYC).", "Our DFT code, HSE06 single point with band energies (14 atoms, 36 k-points, bands at 6 k-points): 83 s on 16 vCPUs (AMD EPYC).", "Our DFT code, r²SCAN DFPT Γ-point phonons, permittivity and Born charges with their ground state (14 atoms, 48 k-points, further k-points of its own for the field's response): 34 s on 16 vCPUs (AMD EPYC).", "pydefect, finite-size charge corrections, 30 runs: 2 to 4 s each on 4 vCPUs, summing to 87 s.", "Its runs, timed or not, include those on the perfect crystal, and the semilocal search for the defect's structures."]}}